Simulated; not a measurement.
{"formula": "C15H10BBrF2N2", "space_group": "P-1", "property": "spin–orbit splittings at the band edges", "method": {"name": "r²SCAN with spin–orbit coupling", "program": "dft", "known_error": "In our tests on 11 semiconductors with no atom heavier than tellurium, r²SCAN's split-off energies were typically 5% under the measured ones (in Carrier and Wei, arXiv:cond-mat/0403409), while its gaps are usually too narrow, and its spin splittings have had only one test against measurement (Sakano et al., arXiv:1205.3005)."}, "notes": ["The bands, and so the gap, were made self-consistent with spin–orbit coupling, with no atom moved.", "The crystal has an inversion, which with time reversal keeps every level twofold, so no band's spins are split.", "Coordinates of k are in the reciprocal axes of the conventional cell."], "caution": "The crystal's structure or ground state is in some doubt; see the notes after the results.", "values": {"r²SCAN_gap_without_the_coupling_eV": 1.78, "r²SCAN_gap_with_the_coupling_eV": 1.78, "valence_top_at": "zone-boundary point k = (0.5, 0, 0)", "conduction_bottom_at": "near k = (0.29, −0.04, 0.58)", "valence_spin_splitting_meV": 0, "valence_spin_splitting_coefficient_α_eV_Å": 0, "conduction_spin_splitting_meV": 0, "conduction_spin_splitting_coefficient_α_eV_Å": 0}, "structure": {"cell": {"a": 7.64, "b": 7.664, "c": 11.602, "alpha": 82.66, "beta": 76.3, "gamma": 75.48}, "sites": [["C", "2i", 0.0266, 0.4981, 0.2624], ["C", "2i", 0.0396, 0.3111, 0.0984], ["C", "2i", 0.0352, 0.0729, 0.6325], ["C", "2i", 0.0382, 0.3214, 0.7089], ["C", "2i", 0.047, 0.7621, 0.9696], ["C", "2i", 0.0644, 0.5773, 0.811], ["C", "2i", 0.1752, 0.3877, 0.3081], ["C", "2i", 0.177, 0.0257, 0.6956], ["C", "2i", 0.1802, 0.181, 0.7436], ["C", "2i", 0.2492, 0.1993, 0.3063], ["C", "2i", 0.2388, 0.7213, 0.948], ["C", "2i", 0.2579, 0.5398, 0.7909], ["C", "2i", 0.346, 0.6103, 0.8595], ["C", "2i", 0.371, 0.153, 0.3826], ["C", "2i", 0.3727, 0.3132, 0.4283], ["H", "2i", -0.0112, -0.0133, 0.5856], ["H", "2i", -0.0336, 0.8484, 0.0393], ["H", "2i", 0.1894, 0.2844, 0.0789], ["H", "2i", 0.2129, 0.1087, 0.257], ["H", "2i", 0.2648, 0.8929, 0.7038], ["H", "2i", 0.2731, 0.194, 0.7974], ["H", "2i", 0.3414, 0.4593, 0.7188], ["H", "2i", 0.4483, 0.0192, 0.4036], ["H", "2i", 0.451, 0.3327, 0.49], ["H", "2i", 0.4956, 0.5815, 0.8423], ["B", "2i", 0.2231, 0.6542, 0.4066], ["N", "2i", 0.0475, 0.7514, 0.3603], ["N", "2i", 0.2566, 0.4534, 0.3835], ["Br", "2i", 0.3565, 0.824, 0.0407], ["F", "2i", 0.2001, 0.6747, 0.5271], ["F", "2i", 0.3737, 0.7259, 0.3441]], "relaxed_in": "r²SCAN+rVV10", "starting_structure": "a measured one from the Crystallography Open Database"}, "ground_state": {"method": "r²SCAN+rVV10", "program": "dft", "energy_above_hull_meV_per_atom": 249, "magnetic_order": "none"}, "notes_on_the_results": {"notes": ["Without the coupling, neither edge is a threefold level that lies clear of the other bands, so no split-off energy is given.", "The remaining notes are on the crystal's structure and ground state.", "Its volume ends 8% smaller than in the measured structure from which it began. The calculation leaves out thermal and zero-point expansion.", "In our tests on crystals of molecules, so narrow a gap in r²SCAN+rVV10 was typically 25 to 40% narrower than HSE06's, which may itself be too narrow."]}, "run_times": {"this_property": ["r²SCAN single point, 2 runs (62 atoms): 6 s (18 k-points) and 38 s (75 k-points) on 16 vCPUs.", "r²SCAN single point with band energies, 2 runs (62 atoms, 18 k-points): 10 s (bands at 30 k-points) and 24 s (bands at 90 k-points) on 16 vCPUs (AMD EPYC).", "r²SCAN+SOC single point with band energies (62 atoms, 18 k-points, with a search for the band edges over many further k-points): 29 s on 16 vCPUs (AMD EPYC).", "Together these used 29 vCPU-minutes."]}}